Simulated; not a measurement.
{"formula": "Ag2CdSnSeS3", "space_group": "Cm", "property": "self-trapping of a carrier as a small polaron", "of": {"carrier": "hole"}, "method": {"name": "r²SCAN+rVV10 supercell at one k-point, searched from several distortions in PBEsol, with the carrier's self-interaction avoided by taking its energy from an orbital of the distorted, neutral cell and its forces from a run with a twentieth of it", "program": "VASP 6.6.1, with our DFT code for the permittivities", "known_error": "In 34 cases in oxides and halides, of which only three were free holes, it agreed with measurement on whether a carrier traps itself."}, "notes": ["A starting distortion around a single atom was calculated for Ag, S and Se, and for no other element.", "Only a few of the crystal's bonds and sites were distorted, so a trap elsewhere isn't ruled out.", "The values leave out spin–orbit coupling.", "The remaining notes are on the crystal's structure and ground state.", "r²SCAN+rVV10 puts Cu's and Ag's filled d levels too high, so such a compound's gap is typically 0.6 to 1.1 eV too narrow, and can close."], "structure": {"cell": {"a": 8.214, "b": 8.092, "c": 7.252, "beta": 124.16}, "sites": [["Ag", "4b", 0, 0.2295, 0], ["Cd", "2a", 0.4849, 0, 0.481], ["Sn", "2a", 0.9853, 0, 0.4856], ["Se", "2a", 0.3576, 0, 0.7452], ["S", "2a", 0.8603, 0, 0.7182], ["S", "4b", 0.3681, 0.261, 0.2417]], "relaxed_in": "r²SCAN+rVV10", "starting_structure": "a calculated one from the Open Quantum Materials Database"}, "values": {"trapping_energy_eV": 0.0}, "ground_state": {"method": "r²SCAN+rVV10", "program": "our DFT code", "energy_above_hull_meV_per_atom": 23, "magnetic_order": "none"}, "notes_on_the_results": {"notes": ["The supercell has 48 atoms, and its images lie 10.9 Å apart. In that cell, at one mean-value k-point, away from Γ, VASP relaxed seven starting distortions with PBEsol, in which none bound the hole, and then the likeliest of them with r²SCAN+rVV10. In r²SCAN+rVV10, at that k-point, the undistorted cell's highest filled orbital is 44% on Ag, 44% on S and 7% on Se, counting only what lies within spheres about the atoms.", "No self-trapped hole was found. From the likeliest starting structure it spread too far to count as localised in both functionals, even when the forces that it exerts on the atoms were artificially increased. So the trapping energy is given as 0. A large polaron, wider than the cell, isn't ruled out."]}, "run_times": {"this_property": ["Our DFT code, r²SCAN single point, 2 runs (8 atoms): 11 s (60 k-points) and 22 s (180 k-points) on 4 vCPUs (AMD EPYC).", "Our DFT code, r²SCAN single point with band energies (8 atoms, 128 k-points, bands at 172 k-points): 14 s on 16 vCPUs (AMD EPYC).", "Our DFT code, r²SCAN single point with band energies (8 atoms, 128 k-points, bands at 5 k-points): 18 s on 4 vCPUs (AMD EPYC).", "Our DFT code, r²SCAN DFPT permittivity and Born charges with their ground state (8 atoms, 45 k-points): 95 s on 16 vCPUs (AMD EPYC).", "Our DFT code, r²SCAN DFPT Γ-point phonons with their ground state (8 atoms, 45 k-points): 7.3 min on 16 vCPUs (AMD EPYC).", "pydefect, finite-size charge corrections: 2 s on 4 vCPUs (Intel Xeon)."]}}